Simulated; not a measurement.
{"reaction": "[Hf(C₃H₂O₄)(OH)₂(H₂O)₄] + C₃H₄O₄ ⇌ [Hf(C₃H₂O₄)₂(H₂O)₃] + 3 H₂O", "what": "Exchange of hydroxide, oxide or water for C₃H₄O₄, to give Hf(IV) with 2 × malonate, at a net charge of 0", "ligand": {"name": "malonate", "as_a_neutral_molecule": "C₃H₄O₄", "SMILES_without_its_movable_protons,_and_with_its_donors_numbered": "[O-:1]C(=[O:2])CC([O-:3])=[O:4]"}, "about": "An equilibrium in water at 25 °C and infinite dilution, of the sort that decides what wet etches, cleans and polishes dissolve and keep in solution. A complex here has one central atom, and is given in its lowest form found, with whatever number of bound waters that has. Ions and ligands are crossed to fill series, so many of these species would really precipitate, polymerise or react further, or form too slowly to be seen, and none of that is considered.", "series": ["Exchange of hydroxide, oxide or water for C₃H₄O₄, to give M(IV) with 2 × malonate, at a net charge of 0", "Exchange of hydroxide, oxide or water for L, with a charge of 0, to give Hf(IV) with 2 × L, at a net charge of 0", "Exchange of hydroxide, oxide or water for C₃H₄O₄, to give Hf(IV) with n × malonate, at a net charge of 0", "Exchange of hydroxide, oxide or water for C₃H₄O₄, to give Hf(IV) with 2 × malonate, at a net charge of q"], "method": {"solvent": "There are two models of the water, both inside a continuum. The fuller one gives each solute 12 explicit outer waters, beyond any that are bound to its centre. The other has no outer waters. The continuum has no hydrogen bonds, and hydrates small or highly charged ions too weakly, so without outer waters a reaction that neutralises charge is often too favourable by many powers of ten.", "structures": "The learned potential OrbMol-v2, with a cheap continuum and corrections from DFT, searched the number of bound waters, the donors, the protons' places, the shape and the conformation. The lowest forms were then relaxed in B3LYP-D4 by PySCF, in C-PCM water with SMD's radii, with def2-SVP on H to F, def2-TZVP on heavier atoms (less the main groups' f functions), and diffuse functions on N, chalcogens and halogens. They were ranked by their free energy in ωB97M-V, the main method, less 8 kJ/mol for each bound water, which is our estimate of its gain from outer waters. The lowest was given outer waters, as were any close second and any likely form with one or two more bound waters, which may last only among outer ones. The lowest of those was then taken, by that method and the potential's vibrations, or by DFT's own where those were in doubt. It's used in every method. The model with no outer waters uses the form from which that cluster was begun, which needn't be its own lowest. Except under its clusters, a species is described below as it is with no outer waters.", "outer_waters": "The learned potential searched about 250 arrangements of the outer waters on that form, and B3LYP-D4 relaxed the whole of the likeliest cluster in which the solute keeps its protons and ligands. Its vibrations are from one-sided differences of DFT's forces, less the potential's estimate of their anharmonic error. A solute X has the chemical potential of X(H₂O)₁₂, less that of (H₂O)₁₂ at a twelfth of the liquid's concentration. One minimum so stands for the liquid's many arrangements. Bound waters may come off as it relaxes, which leaves more than 12 outer ones, and those further ones are subtracted at water's own chemical potential. The solute's conformation isn't searched again among the waters, so it may keep an inner hydrogen bond that they would really open. A free ligand, or an ion with only water's ligands, usually has the mean of two or three independent searches. Any CCSD(T) value with outer waters is ωB97M-V's, plus what CCSD(T) changes in the reaction without them, in which each proton is for this counted as H₃O⁺ less H₂O. There is none if a species has another form among the waters.", "free_energies": "All methods share the terms for nuclear motion: a rigid rotor with B3LYP-D4's unscaled harmonic vibrations, from differences of its forces, with Grimme's free-rotor entropy for modes under about 100 cm⁻¹. Small imaginary wavenumbers, which waters' nearly free turns often give, count as real. The terms include the spin's multiplicity and the symmetry number, which for a complex and its clusters is that of its donors on the nearest ideal polyhedron, halved if it's chiral and its ligand isn't. A linear complex has the whole molecule's, if that is larger. Other forms, conformers and orbital degeneracy aren't counted. Solutes are at 1 mol/L, and water is the pure liquid.", "stand_ins": "So it searched again, with a closed-shell element standing in for the centre, for the outer waters of [Hf(C₃H₂O₄)(OH)₂(H₂O)₃], and for the outer waters of [Hf(C₃H₂O₄)₂(H₂O)₃]. DFT relaxed both results with the real element, and the second was taken if it was clearly lower or a new form.", "open_forms": "Where one of the free ligand's lowest forms was closed by a hydrogen bond from an acidic OH, its open conformers were searched too, and the lowest was also given outer waters, unless it lay far higher.", "energies": "Final energies are single points by PySCF, in the def2-TZVPD basis with density fitting, in SMD's continuum of water at 25 °C, with SMD18's radii for Br and I and at least 2 Å for each metal. Elements past Kr have def2's scalar-relativistic core potentials, and there is no other relativity, no spin–orbit coupling and no counterpoise correction. The second continuum is C-PCM, with 1.2 times the van der Waals radii (1.32 Å for H, and at least 2.4 Å for metals) and no surface tensions. The values in a vacuum are on the same structures. There most ions with two or more negative charges don't bind their last electrons, which only the basis holds in.", "water": "With outer waters, a water molecule's chemical potential is the step from (H₂O)₁₂ to (H₂O)₁₃, by the means of about 16 searches of each. Without them, it's that of one molecule in the continuum, at 55.34 mol/L.", "properties": "Charges, spins and Wiberg's bond orders are of ωB97M-V's orbitals in SMD, in intrinsic atomic orbitals that are built on the free atoms' Hartree–Fock orbitals. The frontier levels are that calculation's too, where the lowest empty one is often a diffuse state, and the dipole is about the centre of mass.", "tests": "Of 464 species that were searched again with twice the starts, 13 came out over 14 kJ/mol lower with outer waters, which is 2.5 powers of ten in a constant, and 13 as much higher. The largest fall was 25 kJ/mol. Of 925 searches of outer waters on ions that had several, 1 ended over 25 kJ/mol above their middle one, or the lower of two. Such a stray is left out, but wouldn't be noticed in a complex with a ligand, which nearly always has only one. In 189 reactions with no outer waters, ωB97M-V/def2-QZVPPD was 2.9 kJ/mol from the main method on average (4.2% of their free energies' mean size). In 189 reactions with no outer waters, ωB97M-V by Psi4 was 0.9 kJ/mol from the main method on average (1.3% of their free energies' mean size).", "runs": "The runs below include those on rival forms, whose warnings needn't apply to the forms that are used."}, "results": [{"model": "with 12 outer waters", "equation": "[Hf(C₃H₂O₄)(OH)₂(H₂O)₄] + C₃H₄O₄ ⇌ [Hf(C₃H₂O₄)₂(H₂O)₃] + 3 H₂O", "known_error": "We found too few measured constants of this sort to check it. As a rough guide, this is the check of our binding constants. Against 553 binding constants that were measured, or follow from measured constants, ωB97M-V's values with 12 outer waters were 2.5 powers of ten off on average (50% of their mean size), with a mean error of +1.8.", "scatter": "Independent searches of one solute's outer waters scatter by about 6 kJ/mol, which here is a standard deviation of about 1.5 in the value.", "log₁₀ K of exchange": {"ωB97M-V": 9.9, "PBE0-D3(BJ)": 13.2, "r²SCAN-D4": 9.7}, "agreement": "The 3 methods agree in sign, and span 3.5, or 35% of ωB97M-V's value. They share the structures and the model of the water, whose errors aren't in that spread."}, {"model": "with no outer waters", "equation": "[Hf(C₃H₂O₄)(OH)₂(H₂O)₃] + C₃H₄O₄ ⇌ [Hf(C₃H₂O₄)₂(H₂O)₃] + 2 H₂O", "known_error": "We found too few measured constants of this sort to check it. As a rough guide, this is the check of our binding constants. Against 553 binding constants that were measured, or follow from measured constants, ωB97M-V's values with no outer waters were 9.3 powers of ten off on average (185% of their mean size), with a mean error of +9.3.", "log₁₀ K of exchange": {"ωB97M-V": 7.1, "PBE0-D3(BJ)": 7.6, "r²SCAN-D4": 6.6, "LC-ωPBE-D3(BJ)": 8.1}, "agreement": "The 4 methods agree in sign, and span 1.5, or 21% of ωB97M-V's value. They share the structures and the model of the water, whose errors aren't in that spread.", "in_another_continuum": {"ωB97M-V in C-PCM": 4.6}}], "free_energy's_parts_kJ_per_mol": {"ωB97M-V energy in a vacuum": 39.6, "ωB97M-V SMD solvation": -79.0, "B3LYP-D4 nuclear motion, with spin and symmetry": -1.0, "total with no outer waters": -40.3, "ωB97M-V change to the model with outer waters": -16.0, "total with 12 outer waters": -56.3}, "species": [{"species": "[Hf(C₃H₂O₄)(OH)₂(H₂O)₃]", "spin": "singlet", "coordination_number": 7, "shape": "distorted pentagonal bipyramidal", "opposite_each_other": ["H₂O and OH"], "bonds_to_the_centre": [{"donor": "carboxyl O of C₃H₂O₄", "B3LYP-D4_lengths_Å": [2.145, 2.152], "ωB97M-V_bond_orders": [0.52, 0.49]}, {"donor": "OH", "B3LYP-D4_lengths_Å": [1.999, 2.046], "ωB97M-V_bond_orders": [0.86, 0.76]}, {"donor": "H₂O", "B3LYP-D4_lengths_Å": [2.295, 2.34, 2.343], "ωB97M-V_bond_orders": [0.33, 0.31, 0.31]}], "ωB97M-V_charges_e": {"Hf": 1.73, "C₃H₂O₄": -1.32, "H₂O, on average": 0.19, "OH, on average": -0.48}, "most_positive_proton": {"on": "O", "ωB97M-V_charge_e": 0.443, "B3LYP-D4_bond_length_Å": 0.971}, "ωB97M-V_levels_eV": {"highest filled": -10.036, "lowest empty": 0.566}, "ωB97M-V_dipole_D": 22.39, "ωB97M-V_SMD_solvation_energy_kJ_per_mol": -272.9, "B3LYP-D4_zero_point_energy_kJ_per_mol": 399.9, "symmetry_number": 0.5, "searched": {"relaxations by the learned potential": 660, "constitutions ranked by DFT": 88, "forms that DFT began to relax": 12}, "other_forms": [{"form": "[Hf(C₃H₂O₄)(OH)₂(H₂O)₂]", "spin": "singlet", "shape": "octahedral", "donors": {"carboxyl O of C₃H₂O₄": 2, "H₂O": 2, "OH": 2}, "free_energy_above_it_with_no_outer_waters_kJ_per_mol": {"ωB97M-V": -10.5, "PBE0-D3(BJ)": -16.6, "r²SCAN-D4": -9.0, "LC-ωPBE-D3(BJ)": -16.7}}, {"form": "[Hf(C₃H₃O₄)(OH)₃(H₂O)₂]", "spin": "singlet", "shape": "octahedral", "donors": {"carboxyl O of C₃H₃O₄": 1, "OH": 3, "H₂O": 2}, "the_ligands'_movable_protons_are_on": {"carboxyl O": 1}, "free_energy_above_it_with_no_outer_waters_kJ_per_mol": {"ωB97M-V": 15.0, "PBE0-D3(BJ)": 8.7, "r²SCAN-D4": 13.1, "LC-ωPBE-D3(BJ)": 13.0}}], "forms_compared_with_outer_waters": {"about": "Each is from its own search, and as DFT left it. Their free energies are by ωB97M-V and the learned potential's vibrations, and are unsure by about 10 kJ/mol. ", "forms": [{"form": "[Hf(C₃H₂O₄)(OH)₂(H₂O)₄]", "spin": "singlet", "shape": "dodecahedral", "donors": {"carboxyl O of C₃H₂O₄": 2, "H₂O": 4, "OH": 2}, "free_energy_kJ_per_mol": 0}, {"form": "[Hf(C₃H₂O₄)(OH)₂(H₂O)₃]", "spin": "singlet", "shape": "pentagonal bipyramidal", "donors": {"carboxyl O of C₃H₂O₄": 2, "H₂O": 3, "OH": 2}, "free_energy_kJ_per_mol": 6}, {"form": "[Hf(C₃H₂O₄)(OH)₂(H₂O)₂]", "spin": "singlet", "shape": "octahedral", "donors": {"carboxyl O of C₃H₂O₄": 2, "H₂O": 2, "OH": 2}, "free_energy_kJ_per_mol": 11}]}, "its_clusters_with_outer_waters": [{"its_form_in_this_cluster": {"form": "[Hf(C₃H₂O₄)(OH)₂(H₂O)₄]", "spin": "singlet", "shape": "dodecahedral", "donors": {"carboxyl O of C₃H₂O₄": 2, "H₂O": 4, "OH": 2}}, "hydrogen_bonds_given_to_the_outer_waters": 9, "hydrogen_bonds_taken_from_them": 8, "ωB97M-V_charge_on_them_e": 0.01, "B3LYP-D4_bonds_to_the_centre_Å": {"carboxyl O of C₃H₂O₄": [2.151, 2.182], "OH": [2.08, 2.121], "H₂O": [2.265, 2.341, 2.364, 2.395]}, "ωB97M-V_chemical_potential_less_that_with_no_outer_waters_kJ_per_mol": -28.1}]}, {"species": "C₃H₄O₄", "spin": "singlet", "the_ligands'_movable_protons_are_on": {"carboxyl O": 2}, "most_positive_proton": {"on": "O", "ωB97M-V_charge_e": 0.434, "B3LYP-D4_bond_length_Å": 0.977}, "ωB97M-V_most_negative_donor's_charge_e": -0.59, "ωB97M-V_levels_eV": {"highest filled": -10.992, "lowest empty": 0.852}, "ωB97M-V_dipole_D": 4.01, "ωB97M-V_SMD_solvation_energy_kJ_per_mol": -56.5, "B3LYP-D4_zero_point_energy_kJ_per_mol": 200.4, "symmetry_number": 1, "searched": {"relaxations by the learned potential": 352, "constitutions ranked by DFT": 2, "forms that DFT began to relax": 8}, "other_forms": [{"form": "C₃H₄O₄", "spin": "singlet", "the_ligands'_movable_protons_are_on": {"carboxyl O": 2}, "conformation": "closed by a hydrogen bond from an acidic OH to another of its oxygens", "free_energy_above_it_with_no_outer_waters_kJ_per_mol": {"ωB97M-V": -3.6, "PBE0-D3(BJ)": -7.9, "r²SCAN-D4": -8.0, "LC-ωPBE-D3(BJ)": -5.3}}], "forms_compared_with_outer_waters": {"about": "Each is from its own search, and as DFT left it. Their free energies are by ωB97M-V and the learned potential's vibrations, and are unsure by about 10 kJ/mol. ", "forms": [{"form": "C₃H₄O₄", "spin": "singlet", "the_ligands'_movable_protons_are_on": {"carboxyl O": 2}, "free_energy_kJ_per_mol": 0}, {"form": "C₃H₄O₄", "spin": "singlet", "the_ligands'_movable_protons_are_on": {"carboxyl O": 2}, "conformation": "closed by a hydrogen bond from an acidic OH to another of its oxygens", "free_energy_kJ_per_mol": 7}]}, "its_clusters_with_outer_waters": [{"hydrogen_bonds_given_to_the_outer_waters": 2, "hydrogen_bonds_taken_from_them": 4, "ωB97M-V_charge_on_them_e": 0.11, "ωB97M-V_chemical_potential_less_that_with_no_outer_waters_kJ_per_mol": 4.6}, {"hydrogen_bonds_given_to_the_outer_waters": 2, "hydrogen_bonds_taken_from_them": 5, "ωB97M-V_charge_on_them_e": 0.05, "ωB97M-V_chemical_potential_less_that_with_no_outer_waters_kJ_per_mol": -3.6}, {"hydrogen_bonds_given_to_the_outer_waters": 2, "hydrogen_bonds_taken_from_them": 3, "ωB97M-V_charge_on_them_e": 0.13, "ωB97M-V_chemical_potential_less_that_with_no_outer_waters_kJ_per_mol": 4.9}]}, {"species": "[Hf(C₃H₂O₄)₂(H₂O)₃]", "spin": "singlet", "coordination_number": 7, "shape": "distorted pentagonal bipyramidal", "opposite_each_other": ["H₂O and carboxyl O of C₃H₂O₄"], "bonds_to_the_centre": [{"donor": "carboxyl O of C₃H₂O₄", "B3LYP-D4_lengths_Å": [2.064, 2.097, 2.111, 2.131], "ωB97M-V_bond_orders": [0.64, 0.58, 0.56, 0.53]}, {"donor": "H₂O", "B3LYP-D4_lengths_Å": [2.247, 2.253, 2.267], "ωB97M-V_bond_orders": [0.37, 0.38, 0.37]}], "ωB97M-V_charges_e": {"Hf": 1.79, "C₃H₂O₄, on average": -1.23, "H₂O, on average": 0.22}, "most_positive_proton": {"on": "O", "ωB97M-V_charge_e": 0.451, "B3LYP-D4_bond_length_Å": 0.972}, "ωB97M-V_levels_eV": {"highest filled": -10.176, "lowest empty": 0.532}, "ωB97M-V_dipole_D": 23.87, "ωB97M-V_SMD_solvation_energy_kJ_per_mol": -346.8, "B3LYP-D4_zero_point_energy_kJ_per_mol": 478.7, "symmetry_number": 1, "searched": {"relaxations by the learned potential": 308, "constitutions ranked by DFT": 32, "forms that DFT began to relax": 9}, "other_forms": [{"form": "[Hf(C₃H₂O₄)(C₃H₃O₄)(OH)(H₂O)₂]", "spin": "singlet", "shape": "pentagonal bipyramidal", "donors": {"carboxyl O of C₃H₂O₄": 2, "carboxyl O of C₃H₃O₄": 2, "H₂O": 2, "OH": 1}, "the_ligands'_movable_protons_are_on": {"carboxyl O": 1}, "free_energy_above_it_with_no_outer_waters_kJ_per_mol": {"ωB97M-V": 4.1, "PBE0-D3(BJ)": 5.9, "r²SCAN-D4": 3.0, "LC-ωPBE-D3(BJ)": 6.9}}, {"form": "[Hf(C₃H₂O₄)(C₃H₃O₄)(OH)(H₂O)₃]", "spin": "singlet", "shape": "pentagonal bipyramidal", "donors": {"carboxyl O of C₃H₂O₄": 2, "carboxyl O of C₃H₃O₄": 1, "OH": 1, "H₂O": 3}, "the_ligands'_movable_protons_are_on": {"carboxyl O": 1}, "free_energy_above_it_with_no_outer_waters_kJ_per_mol": {"ωB97M-V": 13.1, "PBE0-D3(BJ)": 9.9, "r²SCAN-D4": 6.2, "LC-ωPBE-D3(BJ)": 15.2}}], "B3LYP-D4_harmonic_wavenumbers_cm⁻¹": "11 25 36 45 50 78 86 87 113 132 140 158 164 176 187 203 212 240 253 260 268 275 284 297 302 327 338 343 354 372 399 404 447 454 544 561 573 586 615 649 650 717 720 796 804 956 966 970 974 984 986 1168 1172 1293 1294 1305 1306 1368 1380 1390 1404 1539 1547 1568 1645 1648 1672 1684 3044 3047 3161 3164 3731 3735 3738 3813 3817 3823", "B3LYP-D4_atoms_Å": "Hf 0.000 0.000 0.000; O 1.123 1.591 -0.865; C 0.873 2.590 -1.651; O 1.734 3.409 -1.979; C -0.539 2.709 -2.215; C -1.691 2.321 -1.303; O -1.542 1.245 -0.577; O -2.729 2.978 -1.289; H -0.699 3.721 -2.602; H -0.580 2.013 -3.072; O -1.011 -0.285 1.815; C -1.721 -1.218 2.377; O -2.386 -1.019 3.394; C -1.664 -2.600 1.745; C -1.781 -2.632 0.229; O -1.127 -1.730 -0.440; O -2.448 -3.506 -0.325; H -2.419 -3.253 2.194; H -0.667 -3.011 1.987; O 0.351 -0.580 -2.163; O 1.678 -1.466 0.289; O 1.232 0.949 1.630; H 0.145 -1.489 -2.435; H 1.156 -0.303 -2.629; H 1.832 -2.175 -0.358; H 2.547 -1.187 0.624; H 1.295 0.532 2.506; H 2.097 1.336 1.418", "forms_compared_with_outer_waters": {"about": "Each is from its own search, and as DFT left it. Their free energies are by ωB97M-V and the learned potential's vibrations, and are unsure by about 10 kJ/mol. ", "forms": [{"form": "[Hf(C₃H₂O₄)₂(H₂O)₃]", "spin": "singlet", "shape": "capped trigonal prismatic", "donors": {"carboxyl O of C₃H₂O₄": 4, "H₂O": 3}, "free_energy_kJ_per_mol": 0}, {"form": "[Hf(C₃H₂O₄)₂(H₂O)₄]", "spin": "singlet", "shape": "square antiprismatic", "donors": {"carboxyl O of C₃H₂O₄": 4, "H₂O": 4}, "free_energy_kJ_per_mol": 22}, {"form": "[Hf(C₃H₂O₄)(C₃H₃O₄)(OH)(H₂O)₃]", "spin": "singlet", "shape": "pentagonal bipyramidal", "donors": {"carboxyl O of C₃H₂O₄": 2, "carboxyl O of C₃H₃O₄": 1, "OH": 1, "H₂O": 3}, "the_ligands'_movable_protons_are_on": {"carboxyl O": 1}, "free_energy_kJ_per_mol": 32}, {"form": "[Hf(C₃H₂O₄)(C₃H₃O₄)(OH)(H₂O)₂]", "spin": "singlet", "shape": "pentagonal bipyramidal", "donors": {"carboxyl O of C₃H₂O₄": 2, "carboxyl O of C₃H₃O₄": 2, "H₂O": 2, "OH": 1}, "the_ligands'_movable_protons_are_on": {"carboxyl O": 1}, "free_energy_kJ_per_mol": 47}]}, "its_clusters_with_outer_waters": [{"hydrogen_bonds_given_to_the_outer_waters": 6, "hydrogen_bonds_taken_from_them": 6, "ωB97M-V_charge_on_them_e": 0.24, "B3LYP-D4_bonds_to_the_centre_Å": {"carboxyl O of C₃H₂O₄": [2.099, 2.135, 2.14, 2.169], "H₂O": [2.169, 2.177, 2.233]}, "ωB97M-V_chemical_potential_less_that_with_no_outer_waters_kJ_per_mol": -60.3}], "the_first_cluster's_B3LYP-D4_atoms_Å": "Hf 0.000 0.000 0.000; O 0.797 1.729 -1.039; C 0.344 2.567 -1.907; O 1.074 3.398 -2.468; C -1.129 2.501 -2.285; C -2.091 2.069 -1.193; O -1.758 1.040 -0.481; O -3.156 2.672 -1.022; H -1.442 3.458 -2.714; H -1.195 1.738 -3.082; O -0.947 -0.307 1.888; C -1.977 -0.927 2.349; O -2.343 -0.824 3.529; C -2.780 -1.788 1.388; C -1.938 -2.518 0.361; O -1.068 -1.831 -0.292; O -2.112 -3.732 0.161; H -3.436 -1.094 0.834; H -3.411 -2.489 1.945; O 0.346 -0.630 -2.055; O 1.725 -1.251 0.408; O 1.050 1.260 1.514; H 0.106 -1.510 -2.448; H 1.023 -0.218 -2.678; H 1.924 -2.080 -0.140; H 1.943 -1.471 1.365; H 1.217 0.936 2.446; H 1.878 1.725 1.211; O 1.441 0.493 4.037; H 0.557 0.751 4.427; H 2.111 1.003 4.518; O -0.125 -4.737 -1.378; H -0.225 -5.696 -1.478; H -0.880 -4.429 -0.808; O -3.680 2.450 1.793; H -3.629 2.472 0.815; H -2.755 2.614 2.072; O 2.121 0.156 -3.797; H 2.597 -0.701 -3.808; H 2.758 0.851 -3.508; O -1.016 1.244 4.792; H -1.080 1.952 4.113; H -1.519 0.492 4.394; O 3.576 2.377 -3.045; H 4.115 2.296 -2.244; H 2.750 2.831 -2.750; O -1.009 2.969 2.568; H -0.293 2.506 2.085; H -0.747 3.902 2.595; O 2.297 -3.411 -0.931; H 2.559 -3.154 -1.843; H 1.473 -3.937 -1.047; O 2.714 -2.573 -3.586; H 3.194 -3.144 -4.205; H 1.758 -2.770 -3.725; O -0.005 -2.936 -3.380; H -0.716 -3.000 -4.034; H -0.131 -3.688 -2.746; O 3.128 2.470 0.348; H 3.894 1.882 0.258; H 2.581 2.297 -0.444; O 2.256 -1.853 2.918; H 1.927 -1.078 3.432; H 1.709 -2.601 3.201"}], "run_times": ["a search by a learned potential (OrbMol-v2, with a cheap continuum), with single points by B3LYP-D4 in C-PCM water in PySCF, 3 runs (3 to 29 atoms): 18 to 1,245 s each on 8 vCPUs (AMD EPYC).", "relaxation of the likeliest forms by B3LYP-D4 in C-PCM water, in PySCF, 2 runs (26 atoms): 242 to 1,154 s each on 8 vCPUs (AMD EPYC).", "a search by a learned potential (OrbMol-v2, with a cheap continuum), with single points and forces by B3LYP-D4 in C-PCM water in PySCF, 3 runs (26 to 37 atoms): 597 to 1,415 s each on 16 vCPUs (AMD EPYC).", "relaxation of the likeliest forms by B3LYP-D4 in C-PCM water, in PySCF, 2 runs (29 to 34 atoms): 350 to 1,541 s each on 16 vCPUs (AMD EPYC).", "relaxation of the likeliest forms by B3LYP-D4 in C-PCM water, in PySCF, 3 runs (3 to 11 atoms): 17 to 144 s each on 4 vCPUs (AMD EPYC).", "vibrations by B3LYP-D4 in C-PCM water, in PySCF, 3 runs (3 to 11 atoms): 5 to 209 s each on 4 vCPUs (AMD EPYC).", "def2-TZVPD single points in PySCF, in four functionals in SMD water, and in ωB97M-V also in C-PCM and a vacuum, 11 runs (3 to 23 atoms): 11 to 1,840 s each on 4 vCPUs (AMD EPYC, Intel Xeon).", "def2-TZVPD single points in PySCF, in four functionals in SMD water, and in ωB97M-V also in C-PCM and a vacuum, 6 runs (26 to 31 atoms): 690 to 1,504 s each on 8 vCPUs (AMD EPYC, Intel Xeon).", "vibrations by B3LYP-D4 in C-PCM water, in PySCF, 5 runs (20 to 28 atoms): 522 to 1,973 s each on 16 vCPUs (AMD EPYC, Intel Xeon).", "a search for forms with more bound waters by a learned potential (OrbMol-v2, with a cheap continuum), with single points by B3LYP-D4 in C-PCM water in PySCF, 2 runs (26 to 31 atoms): 94 to 137 s each on 8 vCPUs (AMD EPYC, Intel Xeon).", "a search of outer waters by a learned potential (OrbMol-v2, with a cheap continuum), 13 runs (47 to 67 atoms): 724 to 1,883 s each on 32 vCPUs (AMD EPYC, Intel Xeon).", "relaxation with outer waters by B3LYP-D4 in C-PCM water, in PySCF, 10 runs (47 to 59 atoms): 398 to 1,532 s each on 16 vCPUs (AMD EPYC, Intel Xeon).", "a search of outer waters by a learned potential (OrbMol-v2, with a cheap continuum), with a closed-shell stand-in for the centre, 7 runs (56 to 67 atoms): 1,204 to 2,389 s each on 32 vCPUs (AMD EPYC, Intel Xeon).", "def2-TZVPD single points in PySCF, in three functionals in SMD water, 3 runs (56 to 62 atoms): 809 to 1,359 s each on 32 vCPUs (AMD EPYC, Intel Xeon).", "relaxation with outer waters by B3LYP-D4 in C-PCM water, in PySCF, 10 runs (62 to 67 atoms): 871 to 5,803 s each on 32 vCPUs (AMD EPYC, Intel Xeon).", "vibrations with outer waters by B3LYP-D4 in C-PCM water, in PySCF, 11 runs (47 to 64 atoms): 1,729 to 4,855 s each on 32 vCPUs (AMD EPYC, Intel Xeon).", "a search by a learned potential (OrbMol-v2, with a cheap continuum), with single points and forces by B3LYP-D4 in C-PCM water in PySCF (11 atoms): 156 s on 8 vCPUs (AMD EPYC).", "def2-TZVPD single points in PySCF, in three functionals in SMD water, 6 runs (47 atoms): 655 to 1,094 s each on 16 vCPUs (AMD EPYC, Intel Xeon).", "vibrations by B3LYP-D4 in C-PCM water, in PySCF (31 atoms): 1,447 s on 32 vCPUs (AMD EPYC).", "def2-TZVPD single points in PySCF, in three functionals in SMD water, 4 runs (64 to 67 atoms): 691 to 1,361 s each on 60 vCPUs (AMD EPYC, Intel Xeon)."]}